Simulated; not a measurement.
{"formula": "TlPbInF6", "space_group": "Imma", "property": "electric field gradients and quadrupole couplings", "method": {"name": "r²SCAN", "program": "dft", "known_error": "In our tests on 74 crystals, 83 quadrupole couplings of various elements lay typically 10% from the measured ones, and within 25% four times in five, though small ones can be far off."}, "notes": ["The gradients are for atoms at rest. Vzz is the tensor's principal value of largest size. A coupling is the size of eQVzz/h, for the isotope's tabulated quadrupole moment Q (Stone, IAEA, INDC(NDS)-0833, 2021). A site's number counts its element's sites in the structure's order.", "Spin–orbit coupling is left out, which can move the gradients at and beside Tl, Pb and In. In our tests it moved some heavy elements' by next to nothing, and Bi's in Bi₂Se₃ by over half.", "We haven't compared a gradient at Tl and Pb with measurement, so the known error doesn't cover it.", "The remaining notes are on the crystal's structure and ground state.", "Without spin–orbit coupling, the gap in r²SCAN of a halide of Tl or Pb is typically about 10% too narrow.", "With spin–orbit coupling a gap in r²SCAN is usually too narrow, so it needn't be nearer the real one than the gap without."], "values": {"sites": {"Tl": {"Vzz_1e21_V_per_m2": 4.1, "asymmetry": 0.27}, "Pb": {"Vzz_1e21_V_per_m2": -21.9, "asymmetry": 0.74}, "In": {"Vzz_1e21_V_per_m2": 13.7, "asymmetry": 0.08, "Vzz_axis": "along b", "isotope": "115In", "quadrupole_coupling_size_MHz": 255, "highest_NQR_line_MHz": 42.5}, "F1": {"Vzz_1e21_V_per_m2": 5.35, "asymmetry": 0.76}, "F2": {"Vzz_1e21_V_per_m2": -3.4, "asymmetry": 0.07}, "F3": {"Vzz_1e21_V_per_m2": 7.01, "asymmetry": 0.5}}}, "structure": {"cell": {"a": 7.857, "b": 7.849, "c": 10.728}, "sites": [["Tl", "4e", 0, 0.25, 0.6462], ["Pb", "4c", 0.25, 0.25, 0.25], ["In", "4a", 0, 0, 0], ["F", "4e", 0, 0.25, 0.0736], ["F", "4e", 0, 0.25, 0.38], ["F", "16j", 0.1842, 0.0346, 0.867]], "relaxed_in": "r²SCAN", "starting_structure": "a calculated one from the Alexandria database"}, "ground_state": {"method": "r²SCAN", "program": "dft", "energy_above_hull_meV_per_atom": 69, "magnetic_order": "none"}, "notes_on_the_results": {"notes": ["Among the atoms of In, Vzz lies along 2 different directions.", "By Löwdin's projections, In's p orbital along the axis of Vzz holds 0.31 electrons, and the two across it 0.35 each on average. These counts move charge from anions to cations, so they compare only between sites with like neighbours, and to about 0.03 electron. In our tests an imbalance of under 0.2 electron followed the gradient poorly."]}, "run_times": {"this_property": ["r²SCAN single point with electric field gradients (18 atoms, 5×5×5 k-mesh): 36 s on 4 vCPUs (Intel Xeon).", "r²SCAN single point (18 atoms, 5×5×5 k-mesh): 53 s on 4 vCPUs (Intel Xeon).", "Together these used 5.9 vCPU-minutes."]}}